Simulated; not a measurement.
{"formula": "Rb2HfF6", "space_group": "P-3m1", "property": "band gap", "method": {"name": "HSE06, without phonons or spin–orbit coupling, but for the values that name the coupling", "program": "dft"}, "notes": ["HSE06's band edges were sought on its k-mesh, at points where the ground state's bands lie at or near their edges, and where its own levels pointed to a narrower gap. So a place that symmetry doesn't fix is usually taken from those bands, and is only rough.", "The change that spin–orbit coupling makes to the gap is from HSE06 made self-consistent with it.", "Coordinates of k are in the reciprocal axes of the conventional cell."], "values": {"band_gap_eV": 9.54, "gap_type": "indirect, but nearly direct", "valence_top_at": "near k = (0, 0.25, 0.32)", "conduction_bottom_at": "Γ", "least_direct_gap_eV": 9.55, "least_direct_gap_at": "Γ", "band_gap_with_spin_orbit_eV": 9.53, "gap_type_with_spin_orbit": "direct, or nearly so", "least_direct_gap_with_spin_orbit_eV": 9.53}, "structure": {"cell": {"a": 6.106, "c": 4.773}, "sites": [["Rb", "2d", "1/3", "2/3", 0.3032], ["Hf", "1a", 0, 0, 0], ["F", "6i", 0.1584, 0.8416, 0.7698]], "relaxed_in": "r²SCAN", "starting_structure": "a measured one from the Crystallography Open Database"}, "ground_state": {"method": "r²SCAN", "program": "dft", "energy_above_hull_meV_per_atom": 0, "band_gap_eV": 8.18, "band_gap_with_spin_orbit_eV": 8.16, "magnetic_order": "none"}, "notes_on_the_results": {"on_the_method": {"known_error": "In our tests on 19 halides to which it gave over 6 eV, HSE06 was 2 eV narrower than the measured gap on average."}}, "run_times": {"this_property": ["HSE06 single point with band energies, 2 runs (9 atoms, 36 k-points): 11 s (bands at 3 k-points) and 12 s (bands at 1 k-point) on 16 vCPUs (AMD EPYC).", "HSE06+SOC single point with band energies (9 atoms, 36 k-points, bands at 1 k-point): 52 s on 16 vCPUs (AMD EPYC).", "Together these used 20 vCPU-minutes."]}}